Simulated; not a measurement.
{"formula": "Pd4Cu5Au2", "space_group": "C2/m", "property": "relaxed structure and formation energy", "method": {"name": "r²SCAN", "program": "dft", "known_error": "On alloys and other crystals with few anions or none in our tests, it missed measured formation enthalpies by 0.05 eV per atom and volumes by 1.5% on average. Its competing phases and elements may have used any of our builds. Put on one zero, their energies agreed within 0.13 meV per atom in nine of ten, but about one magnetic run in fifty ended in another state."}, "notes": ["A learned potential took the relaxation's first steps, and DFT finished it. No distortion of lower symmetry was looked for, except any that an order of spins or orbitals brings, so the crystal may be unstable against one.", "The values with spin–orbit coupling rest on a further run, with no atom moved. All the others leave it out.", "The hull is built from a list of measured and predicted phases of these elements, in the same method. Most of those were relaxed by a learned potential and then loosely by DFT, which in a few left the potential's cell as it was.", "In our tests the cohesive energies of 22 transition metals missed by 0.4 eV per atom on average, and a compound carries its elements' errors in proportion.", "The states at the Fermi level are averaged over about 0.1 eV.", "A label such as Pd1 counts that element's sites, in the structure's order.", "The formation energy is relative to fcc Pd (ferromagnetic in r²SCAN, unlike the real metal; the moments lower that metal by about 10 meV per Pd atom), fcc Cu and fcc Au.", "Our list of phases has no other structure of this formula, so none was compared."], "structure": {"cell": {"a": 13.482, "b": 3.877, "c": 6.165, "beta": 108.15}, "sites": [["Pd", "4i", 0.1776, 0, 0.9077], ["Pd", "4i", 0.3665, 0, 0.8234], ["Cu", "2a", 0, 0, 0], ["Cu", "4i", 0.273, 0, 0.3568], ["Cu", "4i", 0.4534, 0, 0.2737], ["Au", "4i", 0.0932, 0, 0.4496]], "relaxed_in": "r²SCAN", "before_relaxation": {"source": "a calculated one from the Alexandria database", "space_group": "C2/m", "cell": {"a": 13.599, "b": 3.948, "c": 6.249, "beta": 108.61}, "sites": [["Pd", "4i", 0.1775, 0, 0.9084], ["Pd", "4i", 0.366, 0, 0.8227], ["Cu", "2a", 0, 0, 0], ["Cu", "4i", 0.2732, 0, 0.3558], ["Cu", "4i", 0.4537, 0, 0.2736], ["Au", "4i", 0.0933, 0, 0.4492]]}}, "values": {"formation_energy_eV_per_atom": -0.102, "energy_above_hull_meV_per_atom": 37, "cohesive_energy_eV_per_atom": 3.99, "band_gap_eV": 0.0, "states_at_fermi_level_per_eV_per_atom": 0.34, "unenhanced_sommerfeld_coefficient_mJ_per_K2_per_mol_of_atoms": 0.8, "density_g_per_cm3": 12.33, "volume_Å3_per_atom": 13.92, "magnetic_order": "none", "formation_energy_with_spin_orbit_eV_per_atom": -0.107, "band_gap_with_spin_orbit_eV": 0.0, "states_at_fermi_level_with_spin_orbit_per_eV_per_atom": 0.34, "dimensions_of_bonding": 3, "is_polar": false, "nearest_neighbours_Å": {"Pd–Cu": 2.63, "Cu–Cu": 2.64, "Cu–Au": 2.66}, "neighbours": {"Pd1": "6 Cu (3 at 2.63, 1 at 2.66 and 2 at 2.75 Å), 1 Au at 2.70 Å and 5 Pd (4 at 2.73 and 1 at 2.75 Å) [cuboctahedron]", "Pd2": "7 Cu at 2.64 to 2.76 Å, 2 Au at 2.73 Å and 3 Pd (2 at 2.73 and 1 at 2.75 Å) [cuboctahedron]", "Cu1": "6 Pd (2 at 2.63 and 4 at 2.64 Å), 2 Au at 2.66 Å and 4 Cu at 2.77 Å [cuboctahedron]", "Cu2": "3 Cu (1 at 2.64 and 2 at 2.82 Å), 3 Au at 2.66 Å and 6 Pd at 2.66 to 2.76 Å [cuboctahedron]", "Cu3": "4 Pd (2 at 2.63, 1 at 2.66 and 1 at 2.68 Å), 4 Cu (1 at 2.64, 1 at 2.68 and 2 at 2.77 Å) and 4 Au (2 at 2.69 and 2 at 2.78 Å) [cuboctahedron]", "Au": "8 Cu (4 at 2.66, 2 at 2.69 and 2 at 2.78 Å), 3 Pd (1 at 2.70 and 2 at 2.73 Å) and 1 Au at 2.77 Å [cuboctahedron]"}, "lowest_mixture_of_other_formulas": [{"formula": "Pd5Cu6Au", "space_group": "Cmmm", "share_of_atoms": 0.545, "formation_energy_eV_per_atom": -0.139, "structure_is_from": "OQMD"}, {"formula": "PdCu2Au", "space_group": "I4/mmm", "share_of_atoms": 0.273, "formation_energy_eV_per_atom": -0.14, "structure_is_from": "OQMD"}, {"formula": "Pd3Cu2Au3", "space_group": "Immm", "share_of_atoms": 0.182, "formation_energy_eV_per_atom": -0.138, "structure_is_from": "OQMD"}], "energy_above_that_mixture_meV_per_atom": 37}, "notes_on_the_results": {"notes": ["No lower state came from starting with parallel spins."]}, "run_times": {"relaxation_and_ground_state": ["The learned potential PET-MAD, first guess at the structure, which DFT may not use (11 atoms): 12 s on 4 vCPUs (AMD EPYC).", "r²SCAN single point, 2 runs (11 atoms): 9 s (225 k-points, light settings) and 20 s (72 k-points, spin-polarised) on 4 vCPUs (AMD EPYC).", "r²SCAN single point, 3 runs (11 atoms): from 10 s (225 k-points, spin-polarised, light settings) to 15 s (640 k-points) on 16 vCPUs (AMD EPYC), summing to 35 s.", "r²SCAN relaxation, 2 runs (11 atoms): 14 s (240 k-points, 5 steps) and 30 s (640 k-points, 6 steps) on 16 vCPUs (AMD EPYC).", "r²SCAN single point with band energies (11 atoms, 336 k-points, bands at 404 k-points): 38 s on 16 vCPUs (AMD EPYC).", "r²SCAN single point with density of states (11 atoms, 135 k-points, 1,080-point k-mesh for the density of states): 11 s on 16 vCPUs (AMD EPYC).", "r²SCAN+SOC single point with density of states (11 atoms, 135 k-points, 1,080-point k-mesh for the density of states): 65 s on 16 vCPUs (AMD EPYC).", "Together these used 54 vCPU-minutes."]}}